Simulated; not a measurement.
{"material": "HfC on AlGaN₂(000-1)", "family": "contacts to nitride semiconductors", "design": {"semiconductor": "AlGaN2", "face": "(000-1)", "contact": "HfC"}, "name": "HfC on AlGaN₂(000-1)", "semiconductor": "AlGaN2", "semiconductor_face": "(000-1)", "contact": "HfC", "contact_structure": "rock salt", "contact_space_group": "Fm-3m", "spin": "none, so any magnetic order is left out", "terminating_element": null, "segregated_element": null, "method": "Periodic cells of alternating semiconductor and contact, each with two interfaces and its own orientation of the contact, which takes the strain. The learned potential PET-MAD chose each cell's endings and arrangement. Our DFT code then relaxed all but the semiconductor's middle in r²SCAN (PAW, 480 eV). A barrier joins r²SCAN's Fermi level to the bulk's HSE06 band edges through the electrostatic potential in that middle, with spin–orbit coupling in the valence edge. It is the named face's, and the interface energy is the mean of that face's and the opposite one's. The interface energy is against the bulk semiconductor and the strained contact, whose strain energy is the learned potential's, at the chemical potentials given, which are in the middle of any range that is left free, and against the pure element for any added atoms. That with no reservoir has each cell at the potentials that favour it least, of those that the two crystals allow with the difference between the two mixed elements held as given. A relaxation has settled once its forces are under 0.12 eV/Å and the next step promises under 0.03 eV, or once they are under 0.35 eV/Å and two steps have gained under 0.03 eV.", "check_against_measurements": {"summary": "This method failed its comparison with measurements on such contacts. Against published electron barriers of 13 contacts on GaN and AlN, it was 1.16 eV off (root mean square), though studies of n-type and p-type layers differ by more than that among themselves. Within one study, the difference between two contacts was 1.00 eV off, which is worse than the 0.42 eV of predicting none. AlGaN₂, BN, most compounds and interface energies are unchecked. That comparison came before the search was made to favour stoichiometric faces, and a rerun of most of its cases was still worse than predicting none. The calculated gaps of GaN and AlN are 3.15 and 5.61 eV, against a measured 3.43 (Liu et al., MRS Proceedings) and 6.02 (Physical Review B 82, 075208, 2010). So these values are this method's, and aren't known to be a real contact's.", "properties": {}}, "notes": ["across this face the ordered alloy is a stack of pure planes, and each face is tried with only three of its four endings, so which parent compound's layer the contact meets, and a surplus of up to a plane, needn't be a preference", "on this polar face the barrier is rough, as the potential's slope in the semiconductor's middle is followed in a straight line to the face", "every interface is clean and at 0 K; the search lets the outer 3 to 4 Å of each crystal mix, which for a reactive metal can take up most or all of the contact, as that may be only 11 Å thick", "the search is short and can miss the lowest arrangement, and the barriers have no image lowering or band bending", "the k-mesh is shifted to leave out the zone's centre, so states at a band's very edge aren't sampled; a negative barrier means that the Fermi level lies in the band, and its size is rough", "VASP supplied the band edges' small steps from the k-mesh to the true extrema, and the spin–orbit shift", "the two mixed elements' chemical potentials differ as the energies of formation of AlN and GaN do, or as nearly as the contact allows", "in choosing the cells, any more or less N than a stoichiometric face has was priced at whichever end of the semiconductor's range of chemical potentials favours it least", "AlGaN₂ is an ordered crystal, which stands for the alloy with equal parts", "the search could add or remove outer atoms, so the element that meets the contact needn't be the one that usually ends this face"], "caution": "Some of these results are doubtful; see the notes after them.", "electron_barrier_eV": 1.81, "hole_barrier_eV": 2.38, "hse06_band_gap_eV": 4.18, "interface_energy_J_per_m2": 0.56, "interface_energy_with_no_reservoir_J_per_m2": 2.47, "values_are": "means over the cells", "cells_without_a_result": 0, "barrier_standard_error_eV": 1.1, "barrier_standard_error_is": "from these cells' scatter", "chemical_potentials_against_the_elements_eV": {"Al": -2.6, "Ga": -0.65, "N": -0.65, "Hf": -1.14, "C": -1.14}, "cells": [{"contact_face": "(111)", "contact_strains_percent": [-4.1, -4.1], "area_angstrom2": 60.0, "formula": "C35Al27Ga28Hf42N62", "electron_barrier_eV": 1.58, "hole_barrier_eV": 2.61, "interface_energy_J_per_m2": 0.42, "rough_electron_barrier_at_the_opposite_face_eV": 2.05, "k_mesh": [4, 4, 1], "largest_force_eV_per_angstrom": 0.078, "relaxation_settled": true, "thickest_mixed_layer_angstrom": 0.0, "contact_atoms": 77, "contact_atoms_over_3.6_angstrom_from_the_semiconductors": 49, "structure_from_the_learned_potential": {"lattice_angstrom": [[6.291, 5.448, 0.0], [-7.864, 2.724, 0.0], [-1.869, 0.929, 37.054]], "species": ["Hf", "Hf", "Hf", "Hf", "Hf", "Hf", "Hf", "C", "C", "C", "C", "C", "C", "C", "Hf", "Hf", "Hf", "Hf", "Hf", "Hf", "Hf", "N", "N", "N", "N", "N", "N", "N", "Ga", "Ga", "Ga", "Ga", "Ga", "Ga", "Ga", "N", "N", "N", "N", "N", "N", "Al", "Al", "Al", "Al", "Al", "Al", "Al", "N", "N", "N", "N", "N", "N", "N", "Ga", "Ga", "Ga", "Ga", "Ga", "Ga", "Ga", "N", "N", "N", "N", "N", "N", "N", "Al", "Al", "Al", "Al", "Al", "Al", "Al", "N", "N", "N", "N", "N", "N", "N", "Ga", "Ga", "Ga", "Ga", "Ga", "Ga", "Ga", "N", "N", "N", "N", "N", "N", "N", "Al", "Al", "Al", "Al", "Al", "Al", "Al", "N", "N", "N", "N", "N", "N", "N", "Ga", "Ga", "Ga", "Ga", "Ga", "Ga", "Ga", "N", "N", "N", "N", "N", "N", "N", "Al", "Al", "Al", "Al", "Al", "Al", "N", "N", "N", "N", "N", "N", "N", "Hf", "Hf", "Hf", "Hf", "Hf", "Hf", "Hf", "C", "C", "C", "C", "C", "C", "C", "Hf", "Hf", "Hf", "Hf", "Hf", "Hf", "Hf", "C", "C", "C", "C", "C", "C", "C", "Hf", "Hf", "Hf", "Hf", "Hf", "Hf", "Hf", "C", "C", "C", "C", "C", "C", "C", "Hf", "Hf", "Hf", "Hf", "Hf", "Hf", "Hf", "C", "C", "C", "C", "C", "C", "C"], "cartesian_positions_angstrom": [[-6.956, 3.492, -13.71], [1.793, 7.003, -13.71], [-1.114, 5.843, -13.71], [-1.568, 2.722, -13.705], [1.355, 3.897, -13.708], [-4.047, 4.667, -13.708], [4.278, 5.051, -13.708], [0.004, 7.261, -12.331], [-3.36, 2.974, -12.32], [-0.454, 4.146, -12.32], [-0.892, 1.044, -12.319], [2.037, 2.22, -12.302], [-2.94, 6.095, -12.302], [2.485, 5.297, -12.301], [0.345, 2.44, -11.053], [-2.771, 1.209, -11.053], [-2.28, 4.522, -11.052], [-5.125, 3.199, -10.908], [-1.777, 7.577, -10.908], [0.621, 5.564, -10.908], [3.149, 3.63, -10.823], [1.833, 6.936, -9.813], [-6.922, 3.559, -9.814], [-1.191, 5.838, -9.813], [1.26, 3.857, -9.754], [-3.966, 4.6, -9.755], [4.293, 5.152, -9.755], [-1.571, 2.722, -7.611], [0.161, 3.679, -8.028], [-3.265, 3.744, -8.028], [-1.609, 0.744, -8.03], [-6.374, 3.614, -7.942], [1.603, 6.436, -7.942], [-1.515, 6.289, -7.942], [3.145, 3.631, -7.76], [-4.75, 2.785, -7.263], [0.072, 5.445, -7.263], [6.254, 5.386, -7.264], [-3.108, 5.482, -7.222], [1.585, 2.672, -7.221], [3.097, 5.462, -7.222], [-4.725, 2.739, -5.375], [-3.123, 5.45, -5.345], [-1.571, 2.723, -5.475], [0.019, 5.447, -5.375], [-0.008, -0.016, -5.376], [1.566, 2.704, -5.344], [3.134, 5.464, -5.345], [-6.302, 3.62, -4.795], [3.146, 3.63, -4.806], [-3.126, 3.62, -4.842], [-1.557, 6.35, -4.795], [-1.572, 0.928, -4.842], [-0.018, 3.62, -4.843], [1.57, 6.37, -4.794], [-6.291, 3.632, -2.846], [3.145, 3.632, -2.846], [-3.145, 3.632, -2.846], [-1.573, 6.356, -2.846], [-1.573, 0.908, -2.846], [0.0, 3.632, -2.846], [1.573, 6.356, -2.846], [-4.718, 2.724, -2.178], [-3.145, 5.448, -2.178], [-1.573, 2.724, -2.178], [0.0, 5.448, -2.178], [0.0, 0.0, -2.178], [1.573, 2.724, -2.178], [3.145, 5.448, -2.178], [-4.718, 2.724, -0.286], [-3.145, 5.448, -0.286], [-1.573, 2.724, -0.286], [0.0, 5.448, -0.286], [0.0, 0.0, -0.286], [1.573, 2.724, -0.286], [3.145, 5.448, -0.286], [-6.291, 3.632, 0.286], [3.145, 3.632, 0.286], [-3.145, 3.632, 0.286], [-1.573, 6.356, 0.286], [-1.573, 0.908, 0.286], [0.0, 3.632, 0.286], [1.573, 6.356, 0.286], [-6.291, 3.632, 2.252], [3.145, 3.632, 2.252], [-3.145, 3.632, 2.252], [-1.573, 6.356, 2.252], [-1.573, 0.908, 2.252], [0.0, 3.632, 2.252], [1.573, 6.356, 2.252], [-4.718, 2.724, 2.919], [-3.145, 5.448, 2.919], [-1.573, 2.724, 2.919], [0.0, 5.448, 2.919], [0.0, 0.0, 2.919], [1.573, 2.724, 2.919], [3.145, 5.448, 2.919], [-4.718, 2.725, 4.818], [-3.139, 5.444, 4.805], [-1.572, 2.731, 4.804], [0.007, 5.449, 4.806], [0.003, 0.005, 4.804], [1.571, 2.722, 4.807], [3.141, 5.444, 4.806], [-6.305, 3.64, 5.376], [3.151, 3.624, 5.401], [-3.133, 3.638, 5.38], [-1.569, 6.358, 5.402], [-1.576, 0.911, 5.392], [-0.001, 3.635, 5.408], [1.575, 6.342, 5.38], [-0.004, 3.643, 7.354], [-1.559, 6.354, 7.343], [-1.58, 0.923, 7.326], [-6.244, 3.608, 7.336], [3.146, 3.614, 7.345], [-3.198, 3.602, 7.342], [1.576, 6.416, 7.344], [-4.725, 2.727, 7.965], [3.147, 5.439, 8.011], [-0.008, 0.011, 8.019], [-3.118, 5.436, 8.046], [1.561, 2.711, 8.034], [0.018, 5.469, 8.059], [-1.59, 2.734, 8.044], [0.006, 0.048, 9.84], [3.156, 5.427, 9.84], [1.53, 2.715, 9.88], [-3.164, 5.385, 9.881], [-1.606, 2.778, 9.888], [0.07, 5.47, 9.906], [3.165, 3.553, 10.489], [-1.628, 0.921, 10.6], [-1.517, 6.428, 10.675], [1.735, 6.014, 10.883], [-0.035, 3.675, 10.482], [-3.002, 3.742, 10.913], [-6.683, 3.83, 10.87], [-5.215, 3.926, 12.383], [-2.267, 5.069, 12.532], [-2.824, 1.951, 12.352], [0.174, 3.064, 12.532], [-1.844, 8.208, 12.525], [3.036, 4.311, 12.519], [0.6, 6.258, 12.589], [-4.093, 5.339, 13.671], [-1.634, 3.356, 13.677], [-4.562, 2.24, 13.673], [4.186, 5.734, 13.685], [1.25, 4.54, 13.718], [-1.205, 6.527, 13.792], [-7.004, 4.139, 13.776], [-3.432, 3.645, 15.161], [1.962, 2.856, 15.182], [-0.065, 7.938, 15.191], [-2.993, 6.771, 15.178], [-0.971, 1.693, 15.17], [-0.525, 4.812, 15.198], [2.407, 5.991, 15.181], [0.61, 6.236, 16.507], [3.072, 4.301, 16.5], [-2.767, 1.963, 16.492], [-2.322, 5.07, 16.5], [-1.868, 8.187, 16.506], [0.157, 3.122, 16.499], [-5.223, 3.908, 16.502], [4.2, 5.726, 17.889], [-1.192, 6.502, 17.89], [-7.031, 4.168, 17.89], [1.281, 4.556, 17.89], [-4.56, 2.223, 17.888], [-4.11, 5.338, 17.888], [-1.641, 3.389, 17.886], [2.403, 5.983, 19.247], [-2.989, 6.762, 19.248], [-0.967, 1.702, 19.246], [-0.519, 4.814, 19.247], [-0.068, 7.928, 19.247], [1.954, 2.868, 19.248], [-3.438, 3.648, 19.247], [-1.865, 8.191, 20.613], [0.606, 6.244, 20.615], [-5.233, 3.91, 20.616], [3.078, 4.3, 20.616], [-2.764, 1.966, 20.616], [-2.315, 5.077, 20.616], [0.157, 3.132, 20.616], [4.2, 5.726, 21.991], [-1.193, 6.501, 21.991], [-7.031, 4.167, 21.991], [1.28, 4.557, 21.992], [-4.563, 2.218, 21.989], [-4.115, 5.338, 21.989], [-1.637, 3.39, 21.99]]}, "structure_relaxed_in_r2scan": {"lattice_angstrom": [[6.291, 5.448, 0.0], [-7.864, 2.724, 0.0], [-1.883, 0.932, 37.01]], "species": ["Hf", "Hf", "Hf", "Hf", "Hf", "Hf", "Hf", "C", "C", "C", "C", "C", "C", "C", "Hf", "Hf", "Hf", "Hf", "Hf", "Hf", "Hf", "N", "N", "N", "N", "N", "N", "N", "Ga", "Ga", "Ga", "Ga", "Ga", "Ga", "Ga", "N", "N", "N", "N", "N", "N", "Al", "Al", "Al", "Al", "Al", "Al", "Al", "N", "N", "N", "N", "N", "N", "N", "Ga", "Ga", "Ga", "Ga", "Ga", "Ga", "Ga", "N", "N", "N", "N", "N", "N", "N", "Al", "Al", "Al", "Al", "Al", "Al", "Al", "N", "N", "N", "N", "N", "N", "N", "Ga", "Ga", "Ga", "Ga", "Ga", "Ga", "Ga", "N", "N", "N", "N", "N", "N", "N", "Al", "Al", "Al", "Al", "Al", "Al", "Al", "N", "N", "N", "N", "N", "N", "N", "Ga", "Ga", "Ga", "Ga", "Ga", "Ga", "Ga", "N", "N", "N", "N", "N", "N", "N", "Al", "Al", "Al", "Al", "Al", "Al", "N", "N", "N", "N", "N", "N", "N", "Hf", "Hf", "Hf", "Hf", "Hf", "Hf", "Hf", "C", "C", "C", "C", "C", "C", "C", "Hf", "Hf", "Hf", "Hf", "Hf", "Hf", "Hf", "C", "C", "C", "C", "C", "C", "C", "Hf", "Hf", "Hf", "Hf", "Hf", "Hf", "Hf", "C", "C", "C", "C", "C", "C", "C", "Hf", "Hf", "Hf", "Hf", "Hf", "Hf", "Hf", "C", "C", "C", "C", "C", "C", "C"], "cartesian_positions_angstrom": [[-6.952, 3.494, -13.709], [1.79, 7.005, -13.709], [-1.112, 5.852, -13.71], [-1.568, 2.726, -13.694], [1.358, 3.896, -13.708], [-4.042, 4.673, -13.712], [4.276, 5.059, -13.713], [0.004, 7.266, -12.324], [-3.362, 2.984, -12.313], [-0.449, 4.151, -12.312], [-0.895, 1.048, -12.31], [2.018, 2.231, -12.292], [-2.935, 6.083, -12.291], [2.495, 5.313, -12.292], [0.341, 2.451, -11.043], [-2.763, 1.207, -11.043], [-2.286, 4.518, -11.045], [-5.121, 3.199, -10.896], [-1.777, 7.584, -10.9], [0.618, 5.564, -10.9], [3.15, 3.634, -10.845], [1.828, 6.944, -9.812], [-6.922, 3.56, -9.812], [-1.19, 5.846, -9.812], [1.269, 3.854, -9.74], [-3.965, 4.615, -9.744], [4.279, 5.154, -9.744], [-1.572, 2.724, -7.599], [0.169, 3.678, -8.025], [-3.268, 3.754, -8.026], [-1.617, 0.74, -8.024], [-6.378, 3.618, -7.946], [1.605, 6.439, -7.947], [-1.517, 6.286, -7.947], [3.143, 3.632, -7.814], [-4.752, 2.787, -7.258], [0.072, 5.446, -7.258], [6.253, 5.386, -7.258], [-3.112, 5.492, -7.218], [1.592, 2.672, -7.216], [3.09, 5.455, -7.217], [-4.727, 2.74, -5.38], [-3.128, 5.454, -5.351], [-1.573, 2.724, -5.489], [0.019, 5.447, -5.379], [-0.01, -0.016, -5.38], [1.569, 2.706, -5.35], [3.131, 5.46, -5.35], [-6.303, 3.622, -4.787], [3.145, 3.632, -4.792], [-3.128, 3.624, -4.833], [-1.558, 6.35, -4.787], [-1.574, 0.927, -4.833], [-0.016, 3.621, -4.832], [1.57, 6.372, -4.787], [-6.291, 3.632, -2.846], [3.145, 3.632, -2.846], [-3.145, 3.632, -2.846], [-1.573, 6.356, -2.846], [-1.573, 0.908, -2.846], [0.0, 3.632, -2.846], [1.573, 6.356, -2.846], [-4.718, 2.724, -2.178], [-3.145, 5.448, -2.178], [-1.573, 2.724, -2.178], [0.0, 5.448, -2.178], [0.0, 0.0, -2.178], [1.573, 2.724, -2.178], [3.145, 5.448, -2.178], [-4.718, 2.724, -0.286], [-3.145, 5.448, -0.286], [-1.573, 2.724, -0.286], [0.0, 5.448, -0.286], [0.0, 0.0, -0.286], [1.573, 2.724, -0.286], [3.145, 5.448, -0.286], [-6.291, 3.632, 0.286], [3.145, 3.632, 0.286], [-3.145, 3.632, 0.286], [-1.573, 6.356, 0.286], [-1.573, 0.908, 0.286], [0.0, 3.632, 0.286], [1.573, 6.356, 0.286], [-6.291, 3.632, 2.252], [3.145, 3.632, 2.252], [-3.145, 3.632, 2.252], [-1.573, 6.356, 2.252], [-1.573, 0.908, 2.252], [0.0, 3.632, 2.252], [1.573, 6.356, 2.252], [-4.718, 2.724, 2.919], [-3.145, 5.448, 2.919], [-1.573, 2.724, 2.919], [0.0, 5.448, 2.919], [0.0, 0.0, 2.919], [1.573, 2.724, 2.919], [3.145, 5.448, 2.919], [-4.718, 2.72, 4.822], [-3.139, 5.44, 4.807], [-1.572, 2.727, 4.806], [0.006, 5.444, 4.807], [0.002, 0.002, 4.806], [1.57, 2.718, 4.811], [3.14, 5.44, 4.809], [-6.304, 3.635, 5.374], [3.152, 3.62, 5.401], [-3.133, 3.635, 5.373], [-1.567, 6.355, 5.399], [-1.576, 0.906, 5.39], [-0.0, 3.632, 5.409], [1.574, 6.337, 5.377], [-0.001, 3.634, 7.366], [-1.552, 6.346, 7.345], [-1.583, 0.912, 7.33], [-6.245, 3.601, 7.343], [3.149, 3.601, 7.352], [-3.193, 3.594, 7.341], [1.577, 6.404, 7.349], [-4.721, 2.72, 7.954], [3.143, 5.429, 8.0], [-0.007, 0.001, 8.008], [-3.112, 5.422, 8.029], [1.567, 2.699, 8.026], [0.021, 5.462, 8.055], [-1.592, 2.722, 8.031], [-0.019, 0.038, 9.841], [3.154, 5.404, 9.845], [1.538, 2.706, 9.892], [-3.138, 5.381, 9.88], [-1.605, 2.749, 9.891], [0.057, 5.451, 9.922], [3.184, 3.531, 10.459], [-1.647, 0.898, 10.572], [-1.524, 6.418, 10.656], [1.724, 5.967, 10.89], [-0.039, 3.652, 10.442], [-2.967, 3.741, 10.926], [-6.715, 3.827, 10.88], [-5.233, 3.978, 12.375], [-2.262, 5.097, 12.531], [-2.79, 1.977, 12.382], [0.189, 3.08, 12.512], [-1.832, 8.249, 12.514], [3.008, 4.287, 12.511], [0.607, 6.285, 12.586], [-4.067, 5.35, 13.688], [-1.63, 3.391, 13.69], [-4.552, 2.25, 13.658], [4.18, 5.74, 13.668], [1.256, 4.586, 13.727], [-1.206, 6.551, 13.789], [-7.006, 4.15, 13.773], [-3.436, 3.674, 15.152], [1.958, 2.871, 15.186], [-0.066, 7.96, 15.184], [-2.991, 6.786, 15.166], [-0.961, 1.718, 15.176], [-0.528, 4.831, 15.182], [2.415, 6.008, 15.189], [0.609, 6.257, 16.492], [3.066, 4.322, 16.486], [-2.763, 1.975, 16.476], [-2.324, 5.089, 16.497], [-1.869, 8.205, 16.492], [0.158, 3.139, 16.489], [-5.226, 3.93, 16.498], [4.204, 5.743, 17.872], [-1.197, 6.517, 17.864], [-7.032, 4.184, 17.877], [1.279, 4.572, 17.873], [-4.564, 2.236, 17.868], [-4.111, 5.348, 17.868], [-1.646, 3.41, 17.866], [2.398, 5.997, 19.231], [-2.996, 6.779, 19.232], [-0.974, 1.714, 19.23], [-0.523, 4.828, 19.227], [-0.074, 7.943, 19.234], [1.947, 2.884, 19.228], [-3.444, 3.664, 19.231], [-1.872, 8.2, 20.575], [0.601, 6.258, 20.578], [-5.241, 3.92, 20.586], [3.073, 4.308, 20.58], [-2.772, 1.977, 20.584], [-2.323, 5.084, 20.584], [0.148, 3.144, 20.58], [4.188, 5.74, 21.973], [-1.206, 6.512, 21.97], [-7.041, 4.181, 21.974], [1.27, 4.568, 21.971], [-4.572, 2.228, 21.957], [-4.127, 5.349, 21.96], [-1.646, 3.406, 21.958]]}}, {"contact_face": "(111)", "contact_strains_percent": [-4.1, -4.1], "area_angstrom2": 25.7, "formula": "C15Al11Ga13Hf19N27", "electron_barrier_eV": 3.82, "hole_barrier_eV": 0.37, "interface_energy_J_per_m2": 0.32, "rough_electron_barrier_at_the_opposite_face_eV": -0.31, "depth_of_the_deepest_atom_whose_bonding_differs_from_the_bulks_angstrom": 5.2, "k_mesh": [6, 6, 1], "largest_force_eV_per_angstrom": 0.058, "relaxation_settled": true, "thickest_mixed_layer_angstrom": 1.1, "contact_atoms": 34, "contact_atoms_over_3.6_angstrom_from_the_semiconductors": 21, "structure_from_the_learned_potential": {"lattice_angstrom": [[4.718, 2.724, 0.0], [-4.718, 2.724, 0.0], [-1.35, -1.746, 39.168]], "species": ["Hf", "Hf", "Hf", "C", "C", "C", "Hf", "Hf", "Hf", "N", "N", "N", "Ga", "Hf", "N", "Ga", "N", "Ga", "N", "Ga", "Al", "Al", "Al", "N", "N", "N", "Ga", "Ga", "Ga", "N", "N", "N", "Al", "Al", "Al", "N", "N", "N", "Ga", "Ga", "Ga", "N", "N", "N", "Al", "Al", "Al", "N", "N", "N", "Ga", "Ga", "Ga", "N", "N", "N", "Al", "Al", "N", "N", "N", "Hf", "Hf", "Hf", "C", "C", "C", "Hf", "Hf", "Hf", "C", "C", "C", "Hf", "Hf", "Hf", "C", "C", "C", "Hf", "Hf", "Hf", "C", "C", "C"], "cartesian_positions_angstrom": [[2.933, 2.658, -16.123], [-3.367, 2.661, -16.124], [-0.221, 2.651, -16.122], [1.358, 3.564, -14.711], [-0.218, 0.837, -14.687], [-1.796, 3.56, -14.688], [-0.202, 4.443, -13.434], [1.369, 1.777, -13.429], [-1.819, 1.745, -13.412], [-3.375, 2.759, -12.051], [3.037, 2.591, -12.004], [-0.344, 2.601, -11.949], [-1.819, 3.581, -10.887], [-0.181, 0.774, -10.918], [4.836, 2.945, -8.928], [-2.817, 3.8, -8.417], [1.69, 2.809, -7.42], [0.142, 4.071, -7.597], [-1.461, 2.822, -7.348], [-1.214, 0.9, -7.625], [-1.581, 2.756, -5.408], [-0.003, -0.011, -5.354], [1.589, 2.71, -5.434], [-3.143, 3.643, -4.837], [-1.59, 0.93, -4.837], [0.014, 3.598, -4.817], [-3.145, 3.632, -2.846], [-1.573, 0.908, -2.846], [0.0, 3.632, -2.846], [-1.573, 2.724, -2.178], [0.0, 0.0, -2.178], [1.573, 2.724, -2.178], [-1.573, 2.724, -0.286], [0.0, 0.0, -0.286], [1.573, 2.724, -0.286], [-3.145, 3.632, 0.286], [-1.573, 0.908, 0.286], [0.0, 3.632, 0.286], [-3.145, 3.632, 2.252], [-1.573, 0.908, 2.252], [0.0, 3.632, 2.252], [-1.573, 2.724, 2.919], [0.0, 0.0, 2.919], [1.573, 2.724, 2.919], [-1.572, 2.724, 4.815], [0.001, 0.0, 4.845], [1.574, 2.724, 4.815], [-3.127, 3.642, 5.378], [-1.59, 0.918, 5.378], [0.001, 3.612, 5.378], [-1.535, 0.888, 7.35], [0.0, 3.677, 7.351], [-3.182, 3.611, 7.352], [-4.719, 2.725, 7.906], [1.573, 2.725, 8.036], [-1.572, 2.725, 8.036], [1.578, 2.728, 9.852], [-1.567, 2.729, 9.852], [0.004, 3.451, 10.78], [-2.982, 3.727, 10.78], [-1.728, 1.003, 10.782], [1.541, 4.562, 12.157], [-0.0, 1.782, 12.159], [3.178, 1.839, 12.162], [1.574, 2.726, 13.444], [-1.571, 2.726, 13.444], [0.002, 0.003, 13.468], [1.581, 0.915, 14.877], [0.003, 3.631, 14.877], [-1.575, 0.916, 14.877], [0.002, 1.817, 16.215], [-3.144, 1.818, 16.215], [3.148, 1.818, 16.215], [0.004, 0.004, 17.596], [1.576, 2.728, 17.6], [-1.569, 2.728, 17.6], [0.003, 3.633, 18.96], [1.576, 0.909, 18.96], [-1.57, 0.909, 18.96], [0.004, 1.819, 20.329], [-3.141, 1.819, 20.327], [3.15, 1.82, 20.326], [0.003, 0.001, 21.704], [1.576, 2.724, 21.704], [-1.569, 2.724, 21.704]]}, "structure_relaxed_in_r2scan": {"lattice_angstrom": [[4.718, 2.724, 0.0], [-4.718, 2.724, 0.0], [-1.319, -1.708, 39.119]], "species": ["Hf", "Hf", "Hf", "C", "C", "C", "Hf", "Hf", "Hf", "N", "N", "N", "Ga", "Hf", "N", "Ga", "N", "Ga", "N", "Ga", "Al", "Al", "Al", "N", "N", "N", "Ga", "Ga", "Ga", "N", "N", "N", "Al", "Al", "Al", "N", "N", "N", "Ga", "Ga", "Ga", "N", "N", "N", "Al", "Al", "Al", "N", "N", "N", "Ga", "Ga", "Ga", "N", "N", "N", "Al", "Al", "N", "N", "N", "Hf", "Hf", "Hf", "C", "C", "C", "Hf", "Hf", "Hf", "C", "C", "C", "Hf", "Hf", "Hf", "C", "C", "C", "Hf", "Hf", "Hf", "C", "C", "C"], "cartesian_positions_angstrom": [[2.901, 2.63, -16.123], [-3.4, 2.635, -16.124], [-0.254, 2.624, -16.123], [1.323, 3.539, -14.699], [-0.254, 0.811, -14.696], [-1.828, 3.534, -14.683], [-0.235, 4.417, -13.444], [1.331, 1.748, -13.442], [-1.849, 1.718, -13.428], [-3.425, 2.743, -12.05], [3.011, 2.574, -12.013], [-0.371, 2.555, -11.95], [-1.867, 3.554, -10.928], [-0.224, 0.746, -10.918], [4.874, 2.954, -8.913], [-2.788, 3.803, -8.458], [1.72, 2.838, -7.424], [0.164, 4.066, -7.631], [-1.422, 2.83, -7.352], [-1.182, 0.908, -7.619], [-1.568, 2.764, -5.416], [0.002, -0.006, -5.325], [1.597, 2.72, -5.446], [-3.136, 3.648, -4.848], [-1.583, 0.937, -4.829], [0.021, 3.61, -4.813], [-3.145, 3.632, -2.846], [-1.573, 0.908, -2.846], [0.0, 3.632, -2.846], [-1.573, 2.724, -2.178], [0.0, 0.0, -2.178], [1.573, 2.724, -2.178], [-1.573, 2.724, -0.286], [0.0, 0.0, -0.286], [1.573, 2.724, -0.286], [-3.145, 3.632, 0.286], [-1.573, 0.908, 0.286], [0.0, 3.632, 0.286], [-3.145, 3.632, 2.252], [-1.573, 0.908, 2.252], [0.0, 3.632, 2.252], [-1.573, 2.724, 2.919], [0.0, 0.0, 2.919], [1.573, 2.724, 2.919], [-1.572, 2.724, 4.821], [0.0, 0.0, 4.853], [1.573, 2.724, 4.821], [-3.129, 3.642, 5.377], [-1.589, 0.918, 5.376], [0.0, 3.613, 5.377], [-1.533, 0.886, 7.36], [0.0, 3.677, 7.36], [-3.184, 3.61, 7.36], [-4.718, 2.724, 7.924], [1.573, 2.724, 8.035], [-1.572, 2.724, 8.035], [1.574, 2.724, 9.855], [-1.572, 2.724, 9.855], [0.001, 3.442, 10.781], [-2.98, 3.727, 10.78], [-1.735, 1.002, 10.78], [1.544, 4.557, 12.151], [0.002, 1.779, 12.15], [3.178, 1.833, 12.151], [1.574, 2.724, 13.438], [-1.571, 2.725, 13.438], [0.002, -0.001, 13.447], [1.582, 0.912, 14.861], [0.002, 3.621, 14.861], [-1.579, 0.912, 14.861], [0.001, 1.816, 16.194], [-3.145, 1.819, 16.195], [3.148, 1.818, 16.195], [0.001, 0.002, 17.569], [1.574, 2.725, 17.573], [-1.571, 2.725, 17.572], [0.001, 3.637, 18.931], [1.575, 0.913, 18.932], [-1.572, 0.913, 18.933], [0.002, 1.824, 20.29], [-3.144, 1.824, 20.289], [3.147, 1.824, 20.286], [0.001, 0.011, 21.669], [1.573, 2.733, 21.669], [-1.57, 2.731, 21.666]]}}, {"contact_face": "(111)", "contact_strains_percent": [-4.1, -4.1], "area_angstrom2": 25.7, "formula": "C15Al11Ga13Hf19N27", "electron_barrier_eV": 0.03, "hole_barrier_eV": 4.15, "interface_energy_J_per_m2": 0.94, "rough_electron_barrier_at_the_opposite_face_eV": 0.69, "depth_of_the_deepest_atom_whose_bonding_differs_from_the_bulks_angstrom": 5.1, "k_mesh": [6, 6, 1], "largest_force_eV_per_angstrom": 0.067, "relaxation_settled": true, "thickest_mixed_layer_angstrom": 1.1, "contact_atoms": 34, "contact_atoms_over_3.6_angstrom_from_the_semiconductors": 21, "structure_from_the_learned_potential": {"lattice_angstrom": [[4.718, 2.724, 0.0], [-4.718, 2.724, 0.0], [1.551, -0.901, 39.543]], "species": ["Hf", "Hf", "Hf", "C", "C", "C", "Hf", "Hf", "Hf", "N", "N", "N", "Hf", "N", "N", "N", "Ga", "Ga", "Ga", "Al", "Al", "Al", "N", "N", "N", "Ga", "Ga", "Ga", "N", "N", "N", "Al", "Al", "Al", "N", "N", "N", "Ga", "Ga", "Ga", "N", "N", "N", "Al", "Al", "Al", "N", "N", "N", "Ga", "Ga", "Ga", "N", "N", "N", "Al", "Al", "Ga", "N", "N", "N", "Hf", "Hf", "Hf", "C", "C", "C", "Hf", "Hf", "Hf", "C", "C", "C", "Hf", "Hf", "Hf", "C", "C", "C", "Hf", "Hf", "Hf", "C", "C", "C"], "cartesian_positions_angstrom": [[-1.551, 0.901, -16.27], [0.013, 3.641, -16.271], [-3.142, 3.625, -16.271], [1.584, 2.722, -14.882], [-1.562, 2.722, -14.882], [-4.706, 2.722, -14.888], [0.011, 1.865, -13.53], [-1.607, 4.511, -13.527], [-3.089, 1.787, -13.524], [-3.242, 3.567, -12.286], [-1.451, 0.843, -12.286], [0.011, 3.758, -12.286], [-4.707, 2.724, -11.158], [-0.004, -0.005, -9.013], [1.569, 2.722, -7.384], [-1.576, 2.722, -7.384], [3.355, 3.505, -7.752], [-3.366, 3.505, -7.741], [-0.004, 3.874, -7.747], [-1.572, 2.722, -5.395], [0.001, 0.0, -5.392], [1.574, 2.724, -5.395], [-3.13, 3.64, -4.838], [-1.586, 0.915, -4.837], [-0.0, 3.613, -4.839], [-3.145, 3.632, -2.846], [-1.573, 0.908, -2.846], [0.0, 3.632, -2.846], [-1.573, 2.724, -2.178], [0.0, 0.0, -2.178], [1.573, 2.724, -2.178], [-1.573, 2.724, -0.286], [0.0, 0.0, -0.286], [1.573, 2.724, -0.286], [-3.145, 3.632, 0.286], [-1.573, 0.908, 0.286], [0.0, 3.632, 0.286], [-3.145, 3.632, 2.252], [-1.573, 0.908, 2.252], [0.0, 3.632, 2.252], [-1.573, 2.724, 2.919], [0.0, 0.0, 2.919], [1.573, 2.724, 2.919], [-1.571, 2.724, 4.792], [0.001, 0.001, 4.792], [1.574, 2.724, 4.795], [-3.145, 3.63, 5.403], [-1.572, 0.908, 5.403], [-0.001, 3.633, 5.403], [-0.01, 3.639, 7.332], [-1.564, 0.915, 7.332], [-3.146, 3.624, 7.332], [1.572, 2.726, 8.013], [-1.573, 2.726, 8.055], [-0.0, 0.002, 8.055], [-1.572, 2.728, 9.902], [0.001, 0.004, 9.902], [1.572, 2.728, 9.906], [-0.05, 3.664, 10.628], [-1.523, 0.939, 10.628], [-3.145, 3.577, 10.627], [-3.148, 1.82, 12.407], [-0.004, 1.818, 12.407], [3.144, 1.818, 12.408], [-3.149, 3.63, 13.663], [-0.006, 3.634, 13.663], [-1.574, 0.91, 13.664], [-0.002, 0.002, 15.092], [-1.575, 2.726, 15.092], [1.57, 2.726, 15.094], [-0.004, 1.818, 16.429], [3.14, 1.818, 16.429], [-3.15, 1.817, 16.429], [1.568, 0.912, 17.808], [-0.005, 3.636, 17.808], [-1.577, 0.912, 17.808], [-1.58, 2.726, 19.172], [1.566, 2.727, 19.172], [-0.006, 0.002, 19.172], [-0.007, 1.821, 20.543], [3.138, 1.821, 20.543], [-3.152, 1.82, 20.537], [1.564, 0.912, 21.912], [-0.009, 3.636, 21.912], [-1.581, 0.912, 21.912]]}, "structure_relaxed_in_r2scan": {"lattice_angstrom": [[4.718, 2.724, 0.0], [-4.718, 2.724, 0.0], [1.559, -0.916, 39.532]], "species": ["Hf", "Hf", "Hf", "C", "C", "C", "Hf", "Hf", "Hf", "N", "N", "N", "Hf", "N", "N", "N", "Ga", "Ga", "Ga", "Al", "Al", "Al", "N", "N", "N", "Ga", "Ga", "Ga", "N", "N", "N", "Al", "Al", "Al", "N", "N", "N", "Ga", "Ga", "Ga", "N", "N", "N", "Al", "Al", "Al", "N", "N", "N", "Ga", "Ga", "Ga", "N", "N", "N", "Al", "Al", "Ga", "N", "N", "N", "Hf", "Hf", "Hf", "C", "C", "C", "Hf", "Hf", "Hf", "C", "C", "C", "Hf", "Hf", "Hf", "C", "C", "C", "Hf", "Hf", "Hf", "C", "C", "C"], "cartesian_positions_angstrom": [[-1.553, 0.903, -16.304], [0.009, 3.646, -16.303], [-3.147, 3.627, -16.304], [1.582, 2.724, -14.898], [-1.564, 2.724, -14.898], [-4.709, 2.723, -14.934], [0.009, 1.859, -13.562], [-1.598, 4.521, -13.567], [-3.101, 1.797, -13.567], [-3.255, 3.561, -12.32], [-1.445, 0.837, -12.32], [0.009, 3.768, -12.32], [-4.71, 2.722, -11.196], [0.0, 0.001, -9.019], [1.567, 2.713, -7.385], [-1.568, 2.713, -7.385], [3.342, 3.5, -7.775], [-3.345, 3.5, -7.77], [-0.001, 3.864, -7.779], [-1.574, 2.722, -5.418], [0.0, -0.002, -5.396], [1.575, 2.722, -5.418], [-3.131, 3.64, -4.808], [-1.586, 0.916, -4.808], [0.0, 3.613, -4.814], [-3.145, 3.632, -2.846], [-1.573, 0.908, -2.846], [0.0, 3.632, -2.846], [-1.573, 2.724, -2.178], [0.0, 0.0, -2.178], [1.573, 2.724, -2.178], [-1.573, 2.724, -0.286], [0.0, 0.0, -0.286], [1.573, 2.724, -0.286], [-3.145, 3.632, 0.286], [-1.573, 0.908, 0.286], [0.0, 3.632, 0.286], [-3.145, 3.632, 2.252], [-1.573, 0.908, 2.252], [0.0, 3.632, 2.252], [-1.573, 2.724, 2.919], [0.0, 0.0, 2.919], [1.573, 2.724, 2.919], [-1.573, 2.726, 4.81], [-0.001, 0.002, 4.81], [1.572, 2.725, 4.812], [-3.146, 3.632, 5.392], [-1.572, 0.91, 5.392], [-0.002, 3.634, 5.392], [-0.006, 3.638, 7.351], [-1.57, 0.914, 7.351], [-3.147, 3.63, 7.351], [1.571, 2.727, 7.997], [-1.574, 2.727, 8.025], [-0.002, 0.003, 8.025], [-1.575, 2.729, 9.912], [-0.003, 0.005, 9.912], [1.57, 2.73, 9.947], [-0.06, 3.67, 10.566], [-1.519, 0.946, 10.565], [-3.148, 3.571, 10.565], [-3.149, 1.831, 12.414], [-0.006, 1.827, 12.414], [3.144, 1.827, 12.414], [-3.149, 3.639, 13.648], [-0.004, 3.638, 13.647], [-1.577, 0.914, 13.647], [-0.004, 0.007, 15.073], [-1.577, 2.731, 15.073], [1.569, 2.731, 15.076], [-0.004, 1.82, 16.415], [3.141, 1.82, 16.415], [-3.149, 1.819, 16.415], [1.569, 0.909, 17.778], [-0.004, 3.633, 17.777], [-1.576, 0.909, 17.777], [-1.577, 2.724, 19.151], [1.568, 2.724, 19.151], [-0.004, -0.0, 19.151], [-0.004, 1.812, 20.503], [3.141, 1.812, 20.503], [-3.15, 1.812, 20.495], [1.568, 0.904, 21.885], [-0.005, 3.627, 21.884], [-1.576, 0.903, 21.884]]}}], "notes_on_the_results": {"notes": ["in cells 1, 2 and 3 the two interfaces together hold much more N than the semiconductor's formula gives, as the search could add and remove atoms; a real contact with less N to draw on could have another barrier", "at electron barriers under 0.21 eV the Fermi level is inside r²SCAN's own conduction band, whose electrons may hold the barrier up", "at hole barriers under 0.60 eV the Fermi level is inside r²SCAN's own valence band, whose holes may hold the barrier up", "the search could add or remove atoms at the chemical potentials given, as if from a reservoir, and the interface energy includes what that gained; had the two crystals been their only source, with pure elements left over or the alloy's proportions shifted, the same cells would give 2.47 J/m², or less if those elements reacted in turn"]}, "run_times": ["structure search with the learned potential PET-MAD, 3 runs (85 to 194 atoms): 339 to 652 s each on 16 vCPUs (AMD EPYC, Intel Xeon).", "r²SCAN relaxation in our DFT code, 3 runs (85 to 194 atoms): 132 to 347 s each on 16 vCPUs (AMD EPYC).", "r²SCAN single point in our DFT code (194 atoms): 1,324 s on 16 vCPUs (AMD EPYC).", "r²SCAN single point in our DFT code, 2 runs (85 atoms): 93 to 117 s each on 16 vCPUs (AMD EPYC, Intel Xeon)."]}